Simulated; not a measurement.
{"formula": "LaMgPt2P2", "space_group": "P-3m1", "property": "plasma frequency and Fermi velocity", "method": {"name": "r²SCAN", "program": "The DFT code and BoltzTraP2 26.3.1", "known_error": "In our tests on 28 metals, its plasma frequencies missed the measured ones by 13% in the median and were mostly too high, most of all in the magnets Fe and FeSn, at 1.7 and 2.6 times the measured."}, "notes": ["BoltzTraP2 interpolated the bands from 12562 irreducible k-points. The sums over the Fermi surface are at 300 K, without spin–orbit coupling. The plasma frequency is Drude's, unscreened. All electrons are taken to have one mean free path λ, which isn't calculated. Correlations that make electrons heavier are left out."], "structure": {"cell": {"a": 4.095, "c": 7.788}, "sites": [["La", "1a", 0, 0, 0], ["Mg", "1b", 0, 0, 0.5], ["Pt", "2d", "1/3", "2/3", 0.2873], ["P", "2d", "1/3", "2/3", 0.7421]], "relaxed_in": "r²SCAN", "starting_structure": "a calculated one from the Alexandria database"}, "values": {"plasma_frequency_eV": 4.25, "rms_fermi_velocity_1e5_m_per_s": 7.97, "resistivity_times_mean_free_path_1e-16_ohm_m2": 22.1, "lowest_plasma_frequency_eV": 1.62, "highest_plasma_frequency_eV": 5.08, "resistivity_times_mean_free_path_along_best_axis_1e-16_ohm_m2": 15.5, "resistivity_times_mean_free_path_along_worst_axis_1e-16_ohm_m2": 141}, "ground_state": {"method": "r²SCAN", "program": "dft", "energy_above_hull_meV_per_atom": 45, "magnetic_order": "none"}, "notes_on_the_results": {"notes": ["The plasma frequency is 5.08 eV in the ab plane and 1.62 along c, with a root mean square of 4.25. On their own k-mesh, these sums have 0.21 states per eV and atom at the Fermi level.", "The resistivity times λ is 15.5 × 10⁻¹⁶ Ω m² in the ab plane and 141 along c, with a harmonic mean of 22.1."]}, "run_times": {"this_property": ["r²SCAN single point with band energies, 2 runs (6 atoms, 450 k-points): 12 s (bands at 84 k-points) and 19 s (bands at 234 k-points) on 4 vCPUs (AMD EPYC).", "r²SCAN single point with band energies, 16 runs (6 atoms, 450 k-points): from 9 s (bands at 320 k-points) to 22 s (bands at 2,094 k-points) on 16 vCPUs (AMD EPYC), summing to 4.1 min.", "BoltzTraP2, band interpolation and Boltzmann transport, 4 runs (6 atoms, 5 bands): from 10 s (564 irreducible k-points) to 21 s (1,598 irreducible k-points) on 4 vCPUs (AMD EPYC), summing to 54 s.", "BoltzTraP2, band interpolation and Boltzmann transport, 2 runs (6 atoms, 5 bands): 93 s (4,536 irreducible k-points) and 9.8 min (12,562 irreducible k-points) on 32 vCPUs.", "Together these used 7.3 vCPU-hours."]}}